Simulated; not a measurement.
{"formula": "KIn2Br3", "space_group": "I4/mmm", "property": "electric field gradients and quadrupole couplings", "method": {"name": "r²SCAN+rVV10", "program": "dft", "known_error": "In our tests on 74 crystals, 83 quadrupole couplings of various elements lay typically 10% from the measured ones, and within 25% four times in five, though small ones can be far off."}, "notes": ["The gradients are for atoms at rest. Vzz is the tensor's principal value of largest size. A coupling is the size of eQVzz/h, for the isotope's tabulated quadrupole moment Q (Stone, IAEA, INDC(NDS)-0833, 2021). A site's number counts its element's sites in the structure's order.", "Spin–orbit coupling is left out, which can move the gradients at and beside In. In our tests it moved some heavy elements' by next to nothing, and Bi's in Bi₂Se₃ by over half.", "The remaining notes are on the crystal's structure and ground state.", "The gap of a halide in r²SCAN+rVV10 is typically 25 to 35% too narrow, by our tests."], "values": {"sites": {"K": {"Vzz_1e21_V_per_m2": -0.26, "asymmetry": 0.0, "isotope": "39K", "quadrupole_coupling_size_MHz": 0.383, "highest_NQR_line_MHz": 0.192}, "In": {"Vzz_1e21_V_per_m2": 1.0, "asymmetry": 0.0, "isotope": "115In", "quadrupole_coupling_size_MHz": 18.7, "highest_NQR_line_MHz": 3.12}, "Br1": {"Vzz_1e21_V_per_m2": 7.2, "asymmetry": 0.0, "Vzz_axis": "along c (towards a neighbouring In)", "isotope": "79Br", "quadrupole_coupling_size_MHz": 53.7, "highest_NQR_line_MHz": 26.9}, "Br2": {"Vzz_1e21_V_per_m2": -4.11, "asymmetry": 0.0, "Vzz_axis": "along c (along its bonds to In and K)", "isotope": "79Br", "quadrupole_coupling_size_MHz": 30.7, "highest_NQR_line_MHz": 15.3}}}, "structure": {"cell": {"a": 4.624, "c": 19.697}, "sites": [["K", "2a", 0, 0, 0], ["In", "4e", 0, 0, 0.3338], ["Br", "2b", 0, 0, 0.5], ["Br", "4e", 0, 0, 0.1636]], "relaxed_in": "r²SCAN+rVV10", "starting_structure": "a calculated one from the Alexandria database"}, "ground_state": {"method": "r²SCAN+rVV10", "program": "dft", "energy_above_hull_meV_per_atom": 50, "magnetic_order": "none"}, "notes_on_the_results": {"notes": ["By Löwdin's projections, Br1's p orbital along the axis of Vzz holds 1.78 electrons, and the two across it 1.92 each on average; Br2's p orbital along the axis of Vzz holds 1.85 electrons, and the two across it 1.78 each on average. These counts move charge from anions to cations, so they compare only between sites with like neighbours, and to about 0.03 electron. In our tests an imbalance of under 0.2 electron followed the gradient poorly."]}, "run_times": {"this_property": ["r²SCAN+rVV10 single point with electric field gradients (6 atoms, 243 k-points): 15 s on 4 vCPUs (Intel Xeon).", "r²SCAN+rVV10 single point (6 atoms, 243 k-points): 16 s on 4 vCPUs (Intel Xeon).", "Together these used 2.1 vCPU-minutes."]}}